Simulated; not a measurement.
{"formula": "Sc6AuC4", "space_group": "Cmcm", "property": "Bader charges", "method": {"name": "r²SCAN, with Bader's analysis of the density", "program": "our DFT code", "known_error": "In our tests on over 100 crystals, our DFT code's and VASP's mean charges of an element differed by 0.01 e in the median, and by about 0.3 e at most, in perchlorates, where our DFT code's match a calculation with all the electrons."}, "notes": ["Sites are numbered by element in the order of the structure's list, and are given only where an element's atoms differ by 0.05 e or more.", "A Bader charge is not an oxidation state: in a salt it's usually smaller, and in an alloy it also counts how the atoms share the space.", "Our own script averages the atoms' charges, and gives any maximum of the density on a bond between two like atoms of a non-metal or metalloid to those atoms.", "Electrons between the atoms, as in an electride, count as an atom's unless the density has a maximum there.", "The values leave out spin–orbit coupling."], "values": {"mean_charges_e": {"Sc": 1.69, "Au": -1.56, "C": -2.15}, "charges_of_unlike_sites_e": {"Sc1": 1.76, "Sc2": 1.61, "Sc3": 1.75, "Sc4": 1.64}, "mean_basin_volumes_Å3": {"Sc": 10.5, "Au": 31.2, "C": 18.7}}, "structure": {"cell": {"a": 3.438, "b": 11.165, "c": 17.611}, "sites": [["Sc", "4a", 0, 0, 0], ["Sc", "4c", 0, 0.1619, 0.25], ["Sc", "8f", 0, 0.2703, 0.5747], ["Sc", "8f", 0, 0.4701, 0.1437], ["Au", "4c", 0, 0.8567, 0.25], ["C", "8f", 0, 0.0938, 0.1315], ["C", "8f", 0, 0.3626, 0.0408]], "relaxed_in": "r²SCAN", "starting_structure": "a calculated one from the Alexandria database"}, "ground_state": {"method": "r²SCAN", "program": "our DFT code", "energy_above_hull_meV_per_atom": 64, "magnetic_order": "none"}, "run_times": {"this_property": ["Our DFT code, r²SCAN single point with Bader charges (22 atoms, 300 k-points): 27 s on 16 vCPUs (AMD EPYC)."]}}